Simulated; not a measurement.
{"formula": "BiMg2SbO6", "space_group": "R3", "property": "piezoelectric response", "method": {"name": "r²SCAN, from the Berry phases and stresses of strained cells, the Born charges and the vibrations at Γ, at 0 K", "program": "dft", "known_error": "In our tests of r²SCAN on three crystals like wurtzite, d₃₃ was 2 to 20% from the measured one, and a soft crystal's coefficients, or those whose electrons' and atoms' parts largely cancel, can be much further off."}, "notes": ["The coefficients are the independent ones of one domain, in Voigt's notation, with x along a and y in the plane of a and b. e is for a held strain, and d for a free crystal. Both change sign in the inverted crystal.", "The values leave out spin–orbit coupling.", "The remaining notes are on the crystal's structure and ground state.", "With spin–orbit coupling a gap in r²SCAN is usually too narrow, so it needn't be nearer the real one than the gap without."], "structure": {"cell": {"a": 5.369, "c": 14.557}, "sites": [["Bi", "3a", 0, 0, 0], ["Mg", "3a", 0, 0, 0.2142], ["Mg", "3a", 0, 0, 0.7261], ["Sb", "3a", 0, 0, 0.5196], ["O", "9b", 0.0004, 0.344, 0.7901], ["O", "9b", 0.0754, 0.7097, 0.2788]], "relaxed_in": "r²SCAN", "starting_structure": "a calculated one from the Alexandria database"}, "values": {"largest_longitudinal_e_C_per_m2": 0.28, "largest_longitudinal_d_pC_per_N": 2.6, "largest_shear_d_pC_per_N": 6.4, "size_of_hydrostatic_d_pC_per_N": 2.2, "largest_longitudinal_g_mV_m_per_N": 17.3, "largest_thickness_coupling_k2_percent": 0.2, "largest_shear_thickness_coupling_k2_percent": 1.7, "largest_clamped_film_e31f_C_per_m2": 0.65, "largest_harvesting_figure_GPa": 2.8, "e_C_per_m2": {"e11": -0.18, "e14": 0.15, "e15": -0.32, "e22": -0.2, "e31": 0.54, "e33": 0.01}, "d_pC_per_N": {"d11": -0.9, "d14": 3.1, "d15": -4.6, "d22": -1.9, "d31": 1.8, "d33": -1.5}, "elastic_constants_GPa": {"C11": 252, "C12": 107, "C13": 81.3, "C33": 193, "C44": 69.0, "C14": 5.4, "C15": 15.5}}, "ground_state": {"method": "r²SCAN", "program": "dft", "energy_above_hull_meV_per_atom": 48, "magnetic_order": "none"}, "notes_on_the_results": {"notes": ["The longitudinal e is largest in size along (x, y, z) = (−0.70, −0.70, 0.13), at −0.28 C/m². Of that, +0.18 comes from the electrons with the atoms held, and −0.46 from the atoms' shifts, to which the vibration at 137 cm⁻¹ (53% Bi, 23% Sb and 19% O, by kinetic energy) gives −0.68.", "A plate's most nearly longitudinal thickness vibration has a coupling k² of up to 0.2%, with the plate's normal along (x, y, z) = (−0.71, −0.71, 0.03). Along it, the static permittivity with the cell held is 16.6, and the stiffness against stretching is 252 GPa. A shear thickness vibration's k² is up to 1.7%, with the normal along (x, y, z) = (0.93, 0.26, 0.28). Its motion is along (x, y, z) = (0.01, 0.77, −0.64), with an e of 0.42 C/m² in size and a stiffness at zero field of 68.9 GPa. The static permittivity along that normal is 16.7.", "In a film that its substrate holds in the plane, the transverse coefficient e₃₁,f, which is the charge on its faces for a stretch in the plane, is up to 0.65 C/m² in size, with the film's normal along (x, y, z) = (−0.11, 0.65, 0.75). With that normal, e₃₁,f is +0.65 C/m² for a stretch along (x, y, z) = (0.90, 0.39, −0.21), against +0.35 for one across that. Of the +0.65, +0.06 comes from the electrons with the atoms held, and +0.59 from the atoms' shifts, to which the vibration at 137 cm⁻¹ (53% Bi, 23% Sb and 19% O, by kinetic energy) gives +0.61. The harvesting figure e₃₁,f²/ε is up to 2.8 GPa, with the normal along (x, y, z) = (−0.12, 0.68, 0.72), where the film's relative permittivity is 17.3.", "In size, the largest longitudinal d is 2.6 pC/N, along (x, y, z) = (−0.13, 0.91, 0.38). The largest voltage coefficient g of a plate with electrodes on its faces, which is d over the free crystal's permittivity, both along its normal, is 17.3 mV m/N, along (x, y, z) = (−0.14, 0.92, 0.36). The largest shear coefficient of any cut is 6.4 pC/N in size, with the field along (x, y, z) = (0.96, 0.21, 0.21), and the shear in a plane that contains the field. The hydrostatic coefficient, which is the polarisation that an equal pressure on all sides gives, is 2.2 pC/N in size. For a field along the polar axis, in whichever sense gives the larger result, the least of the three principal strain coefficients is −1.5 pC/N.", "The remaining notes are on the crystal's structure and ground state.", "Without spin–orbit coupling, a wide gap in r²SCAN of an oxide of Bi is typically within about 10% of the measured edge of absorption."]}, "run_times": {"this_property": ["r²SCAN DFPT Γ-point phonons, permittivity and Born charges with their ground state (10 atoms, 98 k-points, further k-points of its own for the field's response): 15 s on 16 vCPUs (AMD EPYC).", "r²SCAN single point with Berry-phase polarisation, 5 runs (10 atoms, 5×5×5 k-mesh): 14 to 51 s each on 4 vCPUs (Intel Xeon), summing to 2.5 min.", "Together these used 14 vCPU-minutes."]}}